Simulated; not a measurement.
{"formula": "Sc4MgPdAl2", "space_group": "R-3m", "property": "orbital make-up of the electronic states", "method": {"name": "r²SCAN, with Löwdin's projections of the states", "program": "our DFT code", "known_error": "In our tests on 61 crystals, our DFT code and VASP agreed within 0.05 eV on a centre and 1 point on a share nine times in ten, but another choice of orbitals often changes a share by 10 to 60% of itself, and typically moves a centre by 0.1 eV, or by 0.3 for an early metal's d and 0.7 for a metal's p."}, "notes": ["Our DFT code projects the states on free atoms' orbitals, made orthogonal by Löwdin's method, and our own script averages over energy, so counts and shares are approximate.", "A shell's centre is the mean energy of the middle 80% of its filled states, over all its element's atoms, and its marks are the means around their 10% and 90% points. Its count includes its share of the bonds, so a formally empty shell has one too.", "Energies are from the Fermi level, and states are counted down to −12 eV, or −17 for Sc 3d and Al 3p. A shell may have gaps between its marks, so its centre is a mean and needn't be a level. Weight in a distant band can pull a mark far out, and the centre too.", "Densities of states are of both spins, and are converged to about 5%, except beside narrow peaks and in dips. Those at the Fermi level are averaged over about 0.1 eV, so beside a steep edge they take in its tail.", "The rest of the states lies in shells that aren't named, such as most elements' outer s, or in no orbital, as between the atoms. Most metals' empty p shells aren't projected on, so their neighbours' counts and shares take in part of that weight.", "The d shell of Sc is wide enough to take in part of the neighbours' states, so its weight in the filled states and at the Fermi level can be too high."], "values": {"filled_shells": {"Sc 3d": {"electrons_per_atom": 1.9, "centre_eV": -1.73, "lower_mark_eV": -4.1, "upper_mark_eV": -0.3}, "Pd 4d": {"electrons_per_atom": 9.3, "centre_eV": -3.54, "lower_mark_eV": -4.0, "upper_mark_eV": -2.5}, "Al 3p": {"electrons_per_atom": 2.9, "centre_eV": -2.16, "lower_mark_eV": -4.2, "upper_mark_eV": -0.7}}, "states_at_the_fermi_level_per_eV_per_atom": 0.44, "mean_states_per_eV_per_atom_in_ranges_from_the_fermi_level": {"−1.5 to 0 eV": 0.62, "−0.3 to 0 eV": 0.5, "0 to 0.3 eV": 0.53, "0 to 1.5 eV": 1.01}, "shares_at_the_fermi_level_percent": {"Sc 3d": 70, "Al 3p": 9, "Pd 4d": 6, "the rest": 15}, "states_at_the_fermi_level_per_eV_per_atom_of_its_element": {"Sc 3d": 0.62, "Pd 4d": 0.22, "Al 3p": 0.15}}, "structure": {"cell": {"a": 4.829, "c": 23.583}, "sites": [["Sc", "6c", 0, 0, 0.1302], ["Sc", "6c", 0, 0, 0.3824], ["Mg", "3a", 0, 0, 0], ["Pd", "3b", 0, 0, 0.5], ["Al", "6c", 0, 0, 0.2558]], "relaxed_in": "r²SCAN", "starting_structure": "a calculated one from the Alexandria database"}, "ground_state": {"method": "r²SCAN", "program": "our DFT code", "energy_above_hull_meV_per_atom": 20, "magnetic_order": "none"}, "notes_on_the_results": {"notes": ["Within 1.5 eV of the Fermi level the density of states, per eV and atom and averaged over about 0.1 eV, is highest (1.53) at the upper end of that range. Within 1.5 eV of the Fermi level it is lowest (0.43) at +0.05 eV."]}, "run_times": {"this_property": ["Our DFT code, r²SCAN single point with density of states (8 atoms, 9×9×9 k-mesh, 16×16×16 k-mesh for the density of states): 19 s on 16 vCPUs (AMD EPYC)."]}}